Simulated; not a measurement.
{"material": "TiGe₂ on InAs(110)", "family": "semiconductors under one contact", "design": {"semiconductor": "InAs", "face": "(110)", "contact": "TiGe2"}, "name": "TiGe₂ on InAs(110)", "semiconductor": "InAs", "semiconductor_face": "(110)", "contact": "TiGe2", "contact_structure": "C54", "contact_space_group": "Fddd", "spin": "none, so any magnetic order is left out", "terminating_element": null, "segregated_element": null, "method": "Periodic cells of alternating semiconductor and contact, each with two interfaces and its own orientation of the contact, which takes the strain. The learned potential PET-MAD chose each cell's endings and arrangement. Our DFT code then relaxed all but the semiconductor's middle in r²SCAN (PAW, 480 eV). A barrier joins r²SCAN's Fermi level to the bulk's HSE06 band edges through the electrostatic potential in that middle, with spin–orbit coupling in the valence edge. It and the interface energy are means of the cell's two interfaces. The interface energy is against the bulk semiconductor and the strained contact, whose strain energy is the learned potential's, at the chemical potentials given, which are in the middle of any range that is left free, and against the pure element for any added atoms. That with no reservoir has each cell at the potentials that favour it least, of those that the two crystals allow. A relaxation has settled once its forces are under 0.12 eV/Å and the next step promises under 0.03 eV, or once they are under 0.35 eV/Å and two steps have gained under 0.03 eV.", "check_against_measurements": {"summary": "The calculated electron barriers were compared with 84 published values, for cleanly laid metals and a few silicides on 16 semiconductors, and their difference between two semiconductors under one contact was 0.42 eV off (root mean square), or 0.38 eV without two partly finished cases. Diamond, SiC, GaN and ZnO were then set aside, as their barriers had been 0.6 to 1.2 eV off in separate checks of changing the contact, and on the other eleven it was 0.30 eV off, against 0.58 eV for predicting none, with barriers that were 0.16 eV too low on average, and nearly 0.4 eV on ZnS, ZnTe and CdTe. The difference between two contacts on one III–V crystal was worse than predicting none, and so was that between two nitrides or other such compounds on Si or Ge. On Ge, counting a later comparison, six of the seven contacts that were calculated under 0.35 eV measure 0.49 to 0.60. The ordered alloys, InAs, GaSb, AlSb, AlP, BP, BAs, BeTe, CdSe, the polar faces of CdS, compound contacts on any of these but Si and Ge, hole barriers, interface energies and the effect of changing the face are unchecked.", "properties": {"electron barrier": {"bar": "missed, with an error in a change of 0.42 eV, against a bar of 0.40 and 1.50 for predicting no change, once two partly finished cases are counted", "least_change_taken_as_resolved": "0.45 eV"}}, "failed": {"a barrier's change between two contacts on one III–V crystal": "an error in a change of 0.22 eV, against a bar of 0.40 and 0.17 for predicting no change", "a barrier's change between two nitrides or other such compounds on Si or Ge": "an error in a change of 0.36 eV, against a bar of 0.40 and 0.26 for predicting no change"}}, "notes": ["arsenic's chemical potential is against its layers as r²SCAN relaxed them, which lie much further apart than in grey arsenic", "every interface is clean and at 0 K; the search lets the outer 3 to 4 Å of each crystal mix, which for a reactive metal can take up most or all of the contact, as that may be only 11 Å thick", "the search is short and can miss the lowest arrangement, and the barriers have no image lowering or band bending", "the k-mesh is shifted to leave out the zone's centre, so states at a band's very edge aren't sampled; a negative barrier means that the Fermi level lies in the band, and its size is rough", "VASP supplied the band edges' small steps from the k-mesh to the true extrema, and the spin–orbit shift"], "caution": "Some of these results are doubtful; see the notes after them.", "electron_barrier_eV": -0.58, "hole_barrier_eV": 0.83, "hse06_band_gap_eV": 0.25, "interface_energy_J_per_m2": 1.04, "interface_energy_with_no_reservoir_J_per_m2": 1.31, "values_are": "means over the cells", "cells_without_a_result": 0, "barrier_standard_error_eV": 0.07, "barrier_standard_error_is": "from the difference between a cell's two interfaces", "chemical_potentials_against_the_elements_eV": {"In": -0.39, "As": -0.39, "Ti": -0.6, "Ge": -0.3}, "cells": [{"contact_face": "(010)", "contact_strains_percent": [-1.2, -3.0], "area_angstrom2": 105.5, "formula": "As48Ge64In48Ti37", "electron_barrier_eV": -0.47, "hole_barrier_eV": 0.72, "interface_energy_J_per_m2": 1.0, "k_mesh": [4, 2, 1], "largest_force_eV_per_angstrom": 0.033, "relaxation_settled": true, "thickest_mixed_layer_angstrom": 0.0, "contact_atoms": 101, "contact_atoms_over_3.6_angstrom_from_the_semiconductors": 73, "structure_from_the_learned_potential": {"lattice_angstrom": [[-8.638, 0.0, 0.0], [-4.319, -12.216, 0.0], [-2.806, 1.845, 41.164]], "species": ["Ti", "Ti", "Ti", "Ti", "Ti", "Ge", "Ge", "Ge", "Ge", "Ge", "Ge", "Ge", "Ge", "Ge", "Ge", "Ti", "Ti", "Ti", "Ti", "Ti", "Ge", "Ge", "Ti", "In", "As", "As", "In", "In", "As", "In", "As", "As", "In", "As", "As", "In", "In", "As", "In", "As", "As", "In", "In", "As", "In", "As", "In", "In", "As", "In", "As", "In", "As", "In", "As", "In", "As", "In", "As", "In", "As", "In", "As", "In", "As", "In", "As", "In", "As", "In", "As", "In", "As", "In", "As", "In", "As", "In", "As", "In", "As", "In", "As", "In", "As", "In", "As", "In", "As", "In", "As", "In", "As", "In", "As", "In", "As", "In", "As", "In", "In", "As", "As", "In", "As", "In", "In", "As", "As", "In", "As", "As", "In", "As", "In", "In", "As", "As", "In", "Ti", "Ge", "Ge", "Ti", "Ti", "Ti", "Ti", "Ti", "Ge", "Ge", "Ge", "Ge", "Ge", "Ge", "Ge", "Ge", "Ge", "Ge", "Ti", "Ti", "Ti", "Ti", "Ti", "Ge", "Ge", "Ge", "Ge", "Ge", "Ge", "Ge", "Ge", "Ge", "Ge", "Ti", "Ti", "Ti", "Ti", "Ti", "Ge", "Ge", "Ge", "Ge", "Ge", "Ge", "Ge", "Ge", "Ge", "Ge", "Ti", "Ti", "Ti", "Ti", "Ti", "Ge", "Ge", "Ge", "Ge", "Ge", "Ge", "Ge", "Ge", "Ge", "Ge", "Ti", "Ti", "Ti", "Ti", "Ti", "Ge", "Ge", "Ge", "Ge", "Ge", "Ge", "Ge", "Ge", "Ge", "Ge"], "cartesian_positions_angstrom": [[-3.99, -7.834, -16.304], [-8.298, -5.39, -16.282], [-8.315, -0.508, -16.25], [-3.979, -2.925, -16.233], [-8.302, -10.25, -16.233], [-1.781, -4.169, -15.53], [-6.102, -6.577, -15.44], [-6.172, -11.521, -15.41], [-6.186, -1.714, -15.325], [-10.476, -9.034, -15.332], [-4.03, -10.326, -14.943], [-3.979, -5.375, -14.882], [-4.023, -0.392, -14.76], [-8.247, -7.631, -14.756], [-8.317, -2.963, -14.556], [-10.532, -11.442, -14.201], [-6.123, -9.051, -14.196], [-1.909, -1.816, -14.172], [-6.122, -4.171, -14.158], [-10.529, -6.56, -14.084], [-3.827, -8.058, -13.463], [-4.106, -2.831, -13.426], [-9.193, -9.232, -13.015], [-0.325, -0.232, -12.31], [-1.999, -4.241, -12.288], [-6.838, -10.245, -12.077], [-8.625, -6.343, -11.914], [-4.226, -0.118, -11.901], [-10.884, -10.847, -11.792], [-4.171, -5.84, -11.767], [-6.588, -4.661, -11.761], [-8.614, -1.41, -9.833], [-2.02, -3.08, -9.782], [-4.244, -1.589, -9.726], [-4.3, -7.585, -9.72], [-6.484, -9.102, -9.702], [-6.515, -2.992, -9.681], [-8.695, -7.665, -9.622], [-10.851, -9.186, -9.596], [-2.17, -4.557, -7.598], [-6.449, -10.684, -7.588], [-0.013, -0.044, -7.573], [-4.272, -0.015, -7.566], [-6.482, -4.569, -7.564], [-4.32, -6.095, -7.531], [-10.795, -10.764, -7.522], [-8.66, -6.06, -7.497], [-6.478, -3.054, -5.399], [-8.638, -7.635, -5.399], [-2.16, -3.054, -5.399], [-4.319, -7.635, -5.399], [-6.478, -9.162, -5.399], [-4.319, -1.527, -5.399], [-10.797, -9.162, -5.399], [-8.638, -1.527, -5.399], [-4.319, 0.0, -3.239], [-6.478, -4.581, -3.239], [0.0, 0.0, -3.239], [-2.16, -4.581, -3.239], [-4.319, -6.108, -3.239], [-6.478, -10.689, -3.239], [-8.638, -6.108, -3.239], [-10.797, -10.689, -3.239], [-6.478, -9.162, -1.08], [-4.319, -1.527, -1.08], [-10.797, -9.162, -1.08], [-8.638, -1.527, -1.08], [-2.16, -3.054, -1.08], [-4.319, -7.635, -1.08], [-6.478, -3.054, -1.08], [-8.638, -7.635, -1.08], [-4.319, -6.108, 1.08], [-6.478, -10.689, 1.08], [-8.638, -6.108, 1.08], [-10.797, -10.689, 1.08], [-8.638, 0.0, 1.08], [-2.16, -4.581, 1.08], [-4.319, 0.0, 1.08], [-6.478, -4.581, 1.08], [-2.16, -3.054, 3.239], [-4.319, -7.635, 3.239], [-6.478, -3.054, 3.239], [-8.638, -7.635, 3.239], [-10.797, -9.162, 3.239], [-8.638, -1.527, 3.239], [-6.478, -9.162, 3.239], [-4.319, -1.527, 3.239], [-8.638, 0.0, 5.399], [-2.16, -4.581, 5.399], [-4.319, 0.0, 5.399], [-6.478, -4.581, 5.399], [-8.638, -6.108, 5.399], [-10.797, -10.689, 5.399], [-4.319, -6.108, 5.399], [-6.478, -10.689, 5.399], [-10.776, -9.108, 7.494], [-4.324, -1.6, 7.523], [-6.478, -9.144, 7.527], [-4.316, -7.618, 7.567], [-2.148, -3.091, 7.567], [-6.528, -3.069, 7.566], [-8.666, -1.519, 7.589], [-8.626, -7.607, 7.601], [-4.259, -0.024, 9.597], [-10.735, -10.723, 9.613], [-4.286, -6.04, 9.686], [-4.315, -12.153, 9.701], [-6.494, -10.636, 9.716], [-6.553, -4.634, 9.733], [-8.778, -6.126, 9.785], [-2.182, -4.459, 9.826], [-4.198, -7.712, 11.765], [-6.613, -8.888, 11.757], [-4.216, -1.671, 11.797], [-10.803, -9.398, 11.896], [-6.561, -3.155, 11.905], [-8.281, -1.075, 12.074], [-8.789, -7.293, 12.285], [-1.813, -3.282, 12.29], [-5.918, -0.057, 13.007], [-6.686, -5.867, 13.42], [-6.963, -11.093, 13.465], [-8.905, -9.606, 14.081], [-4.674, -7.216, 14.16], [-8.883, -4.859, 14.173], [-4.668, -12.094, 14.198], [-4.582, -2.272, 14.201], [-2.476, -6.009, 14.546], [-11.188, -10.674, 14.754], [-6.77, -3.438, 14.768], [-6.817, -8.419, 14.874], [-2.446, -1.154, 14.933], [-4.604, -4.761, 15.32], [-8.957, -12.079, 15.333], [-8.941, -2.346, 15.404], [-4.693, -9.622, 15.439], [-9.013, -7.212, 15.529], [-6.812, -1.077, 16.228], [-6.818, -5.967, 16.23], [-2.479, -3.548, 16.245], [-11.135, -8.433, 16.278], [-6.806, -10.879, 16.302], [-4.645, -7.165, 16.99], [-8.97, -9.661, 16.964], [-4.634, -12.088, 16.989], [-4.646, -2.307, 16.995], [-8.954, -4.748, 16.972], [-2.477, -5.967, 17.604], [-6.812, -8.418, 17.654], [-11.126, -10.871, 17.644], [-2.472, -1.102, 17.677], [-6.797, -3.538, 17.649], [-8.969, -7.195, 18.414], [-4.642, -9.641, 18.378], [-8.965, -12.084, 18.368], [-8.949, -2.318, 18.391], [-4.638, -4.744, 18.379], [-11.126, -8.416, 19.118], [-6.803, -10.865, 19.143], [-6.799, -1.088, 19.123], [-2.478, -3.538, 19.127], [-6.802, -5.972, 19.12], [-4.64, -7.195, 19.851], [-8.968, -9.643, 19.859], [-4.64, -12.089, 19.872], [-4.638, -2.31, 19.863], [-8.962, -4.755, 19.853], [-6.802, -8.418, 20.571], [-11.119, -10.863, 20.58], [-2.48, -1.089, 20.594], [-6.799, -3.532, 20.575], [-2.482, -5.977, 20.577], [-4.642, -9.638, 21.295], [-8.961, -12.084, 21.31], [-8.96, -2.313, 21.306], [-4.636, -4.756, 21.298], [-8.964, -7.2, 21.295], [-11.123, -8.418, 22.04], [-6.804, -10.866, 22.033], [-6.801, -1.088, 22.036], [-2.477, -3.533, 22.039], [-6.801, -5.977, 22.016], [-8.974, -9.647, 22.772], [-4.645, -12.075, 22.787], [-4.634, -2.31, 22.749], [-8.962, -4.755, 22.781], [-4.64, -7.197, 22.793], [-11.124, -10.868, 23.509], [-2.486, -1.081, 23.55], [-6.792, -3.531, 23.501], [-2.478, -5.984, 23.515], [-6.811, -8.429, 23.481], [-4.637, -9.637, 24.169], [-8.966, -12.081, 24.192], [-8.956, -2.282, 24.172], [-4.634, -4.776, 24.197], [-8.968, -7.202, 24.177]]}, "structure_relaxed_in_r2scan": {"lattice_angstrom": [[-8.638, 0.0, 0.0], [-4.319, -12.216, 0.0], [-2.768, 1.806, 41.221]], "species": ["Ti", "Ti", "Ti", "Ti", "Ti", "Ge", "Ge", "Ge", "Ge", "Ge", "Ge", "Ge", "Ge", "Ge", "Ge", "Ti", "Ti", "Ti", "Ti", "Ti", "Ge", "Ge", "Ti", "In", "As", "As", "In", "In", "As", "In", "As", "As", "In", "As", "As", "In", "In", "As", "In", "As", "As", "In", "In", "As", "In", "As", "In", "In", "As", "In", "As", "In", "As", "In", "As", "In", "As", "In", "As", "In", "As", "In", "As", "In", "As", "In", "As", "In", "As", "In", "As", "In", "As", "In", "As", "In", "As", "In", "As", "In", "As", "In", "As", "In", "As", "In", "As", "In", "As", "In", "As", "In", "As", "In", "As", "In", "As", "In", "As", "In", "In", "As", "As", "In", "As", "In", "In", "As", "As", "In", "As", "As", "In", "As", "In", "In", "As", "As", "In", "Ti", "Ge", "Ge", "Ti", "Ti", "Ti", "Ti", "Ti", "Ge", "Ge", "Ge", "Ge", "Ge", "Ge", "Ge", "Ge", "Ge", "Ge", "Ti", "Ti", "Ti", "Ti", "Ti", "Ge", "Ge", "Ge", "Ge", "Ge", "Ge", "Ge", "Ge", "Ge", "Ge", "Ti", "Ti", "Ti", "Ti", "Ti", "Ge", "Ge", "Ge", "Ge", "Ge", "Ge", "Ge", "Ge", "Ge", "Ge", "Ti", "Ti", "Ti", "Ti", "Ti", "Ge", "Ge", "Ge", "Ge", "Ge", "Ge", "Ge", "Ge", "Ge", "Ge", "Ti", "Ti", "Ti", "Ti", "Ti", "Ge", "Ge", "Ge", "Ge", "Ge", "Ge", "Ge", "Ge", "Ge", "Ge"], "cartesian_positions_angstrom": [[-4.005, -7.762, -16.353], [-8.326, -5.325, -16.302], [-8.343, -0.455, -16.254], [-3.996, -2.864, -16.244], [-8.31, -10.184, -16.241], [-1.817, -4.122, -15.548], [-6.132, -6.519, -15.489], [-6.19, -11.464, -15.495], [-6.221, -1.671, -15.398], [-10.521, -8.983, -15.339], [-4.067, -10.284, -14.841], [-4.013, -5.318, -14.908], [-4.037, -0.324, -14.833], [-8.267, -7.549, -14.738], [-8.354, -2.885, -14.596], [-10.543, -11.408, -14.222], [-6.186, -9.001, -14.249], [-1.946, -1.752, -14.207], [-6.184, -4.131, -14.178], [-10.554, -6.509, -14.122], [-3.98, -7.889, -13.562], [-4.165, -2.78, -13.467], [-9.178, -9.236, -13.014], [-0.33, -0.202, -12.37], [-2.032, -4.288, -12.248], [-6.824, -10.188, -12.093], [-8.688, -6.367, -11.902], [-4.148, -0.144, -11.989], [-10.845, -10.863, -11.792], [-4.22, -5.836, -11.747], [-6.617, -4.696, -11.76], [-8.623, -1.395, -9.854], [-2.019, -3.073, -9.798], [-4.238, -1.57, -9.761], [-4.282, -7.602, -9.715], [-6.472, -9.101, -9.704], [-6.514, -2.978, -9.743], [-8.686, -7.67, -9.604], [-10.827, -9.206, -9.623], [-2.17, -4.551, -7.592], [-6.449, -10.686, -7.576], [-0.006, -0.048, -7.588], [-4.274, -0.025, -7.589], [-6.473, -4.546, -7.582], [-4.32, -6.099, -7.547], [-10.791, -10.759, -7.515], [-8.651, -6.05, -7.511], [-6.478, -3.054, -5.399], [-8.638, -7.635, -5.399], [-2.16, -3.054, -5.399], [-4.319, -7.635, -5.399], [-6.478, -9.162, -5.399], [-4.319, -1.527, -5.399], [-10.797, -9.162, -5.399], [-8.638, -1.527, -5.399], [-4.319, 0.0, -3.239], [-6.478, -4.581, -3.239], [0.0, 0.0, -3.239], [-2.16, -4.581, -3.239], [-4.319, -6.108, -3.239], [-6.478, -10.689, -3.239], [-8.638, -6.108, -3.239], [-10.797, -10.689, -3.239], [-6.478, -9.162, -1.08], [-4.319, -1.527, -1.08], [-10.797, -9.162, -1.08], [-8.638, -1.527, -1.08], [-2.16, -3.054, -1.08], [-4.319, -7.635, -1.08], [-6.478, -3.054, -1.08], [-8.638, -7.635, -1.08], [-4.319, -6.108, 1.08], [-6.478, -10.689, 1.08], [-8.638, -6.108, 1.08], [-10.797, -10.689, 1.08], [-8.638, 0.0, 1.08], [-2.16, -4.581, 1.08], [-4.319, 0.0, 1.08], [-6.478, -4.581, 1.08], [-2.16, -3.054, 3.239], [-4.319, -7.635, 3.239], [-6.478, -3.054, 3.239], [-8.638, -7.635, 3.239], [-10.797, -9.162, 3.239], [-8.638, -1.527, 3.239], [-6.478, -9.162, 3.239], [-4.319, -1.527, 3.239], [-8.638, 0.0, 5.399], [-2.16, -4.581, 5.399], [-4.319, 0.0, 5.399], [-6.478, -4.581, 5.399], [-8.638, -6.108, 5.399], [-10.797, -10.689, 5.399], [-4.319, -6.108, 5.399], [-6.478, -10.689, 5.399], [-10.789, -9.11, 7.512], [-4.326, -1.6, 7.512], [-6.48, -9.156, 7.548], [-4.327, -7.604, 7.578], [-2.154, -3.105, 7.588], [-6.524, -3.079, 7.586], [-8.67, -1.528, 7.573], [-8.632, -7.611, 7.589], [-4.295, -0.048, 9.62], [-10.762, -10.741, 9.597], [-4.286, -6.034, 9.736], [-4.338, -12.169, 9.706], [-6.521, -10.659, 9.716], [-6.566, -4.636, 9.747], [-8.785, -6.135, 9.795], [-2.177, -4.453, 9.853], [-4.172, -7.755, 11.748], [-6.572, -8.896, 11.751], [-4.287, -1.716, 11.783], [-10.744, -9.44, 11.893], [-6.657, -3.213, 11.976], [-8.309, -1.057, 12.088], [-8.77, -7.355, 12.242], [-1.849, -3.264, 12.375], [-5.947, -0.088, 13.01], [-6.654, -5.853, 13.449], [-6.825, -10.958, 13.554], [-8.896, -9.585, 14.112], [-4.633, -7.205, 14.16], [-8.862, -4.824, 14.2], [-4.628, -12.074, 14.241], [-4.581, -2.27, 14.21], [-2.455, -5.964, 14.588], [-11.186, -10.622, 14.724], [-6.773, -3.39, 14.821], [-6.797, -8.396, 14.904], [-2.427, -1.132, 14.84], [-4.589, -4.746, 15.39], [-8.933, -12.06, 15.333], [-8.937, -2.318, 15.501], [-4.678, -9.597, 15.475], [-8.996, -7.196, 15.541], [-6.813, -1.039, 16.241], [-6.811, -5.94, 16.222], [-2.457, -3.532, 16.23], [-11.123, -8.401, 16.286], [-6.805, -10.843, 16.342], [-4.636, -7.15, 17.01], [-8.967, -9.638, 16.997], [-4.626, -12.049, 17.017], [-4.619, -2.267, 16.992], [-8.949, -4.734, 17.019], [-2.469, -5.947, 17.623], [-6.809, -8.397, 17.699], [-11.116, -10.843, 17.67], [-2.461, -1.067, 17.695], [-6.775, -3.505, 17.688], [-8.96, -7.168, 18.445], [-4.634, -9.617, 18.41], [-8.948, -12.054, 18.393], [-8.938, -2.29, 18.419], [-4.622, -4.72, 18.407], [-11.119, -8.392, 19.149], [-6.792, -10.838, 19.186], [-6.782, -1.06, 19.14], [-2.463, -3.508, 19.147], [-6.784, -5.954, 19.131], [-4.631, -7.169, 19.882], [-8.96, -9.619, 19.898], [-4.626, -12.06, 19.899], [-4.618, -2.28, 19.883], [-8.946, -4.73, 19.885], [-6.79, -8.394, 20.594], [-11.11, -10.833, 20.604], [-2.466, -1.068, 20.616], [-6.778, -3.501, 20.574], [-2.467, -5.952, 20.581], [-4.635, -9.61, 21.335], [-8.947, -12.064, 21.326], [-8.939, -2.287, 21.327], [-4.623, -4.729, 21.314], [-8.952, -7.174, 21.319], [-11.11, -8.384, 22.067], [-6.788, -10.838, 22.061], [-6.792, -1.062, 22.075], [-2.455, -3.51, 22.052], [-6.789, -5.95, 22.034], [-8.96, -9.624, 22.812], [-4.638, -12.052, 22.825], [-4.615, -2.286, 22.772], [-8.948, -4.734, 22.826], [-4.632, -7.172, 22.818], [-11.118, -10.836, 23.511], [-2.47, -1.067, 23.575], [-6.769, -3.507, 23.501], [-2.467, -5.964, 23.544], [-6.796, -8.397, 23.519], [-4.633, -9.593, 24.213], [-8.946, -12.064, 24.197], [-8.938, -2.272, 24.195], [-4.614, -4.75, 24.214], [-8.953, -7.169, 24.202]]}}, {"contact_face": "(010)", "contact_strains_percent": [-1.1, -3.2], "area_angstrom2": 105.5, "formula": "As48Ge53In50Ti31", "electron_barrier_eV": -0.69, "hole_barrier_eV": 0.94, "interface_energy_J_per_m2": 1.04, "rough_electron_barriers_at_the_semiconductors_upper_and_lower_faces_from_the_field_in_its_middle_eV": [-0.52, -0.86], "k_mesh": [4, 2, 1], "largest_force_eV_per_angstrom": 0.09, "relaxation_settled": true, "thickest_mixed_layer_angstrom": 0.4, "contact_atoms": 84, "contact_atoms_over_3.6_angstrom_from_the_semiconductors": 50, "structure_from_the_learned_potential": {"lattice_angstrom": [[-8.638, 0.0, 0.0], [-4.319, -12.216, 0.0], [2.162, 3.768, 39.083]], "species": ["Ti", "Ti", "Ti", "Ti", "Ti", "Ge", "Ge", "Ge", "Ge", "Ge", "Ge", "Ge", "Ge", "Ge", "Ge", "Ti", "Ti", "Ti", "Ti", "Ti", "Ge", "Ge", "Ge", "In", "In", "Ti", "As", "In", "In", "Ti", "As", "As", "As", "As", "As", "As", "In", "In", "As", "In", "In", "As", "As", "In", "In", "As", "As", "In", "In", "In", "As", "In", "As", "In", "As", "In", "As", "In", "As", "In", "As", "In", "As", "In", "As", "In", "As", "In", "As", "In", "As", "In", "As", "In", "As", "In", "As", "In", "As", "In", "As", "In", "As", "In", "As", "In", "As", "In", "As", "In", "As", "In", "As", "In", "As", "In", "As", "As", "In", "In", "In", "As", "As", "In", "As", "In", "As", "As", "In", "In", "As", "In", "As", "As", "In", "In", "As", "In", "As", "In", "As", "In", "Ge", "In", "Ti", "Ti", "Ti", "Ti", "Ge", "Ge", "Ge", "Ge", "Ge", "Ge", "Ge", "Ge", "Ge", "Ti", "Ti", "Ti", "Ti", "Ti", "Ge", "Ge", "Ge", "Ge", "Ge", "Ge", "Ge", "Ge", "Ge", "Ge", "Ti", "Ti", "Ti", "Ti", "Ti", "Ge", "Ge", "Ge", "Ge", "Ge", "Ge", "Ge", "Ge", "Ge", "Ge", "Ti", "Ti", "Ti", "Ti", "Ti", "Ge", "Ge", "Ge", "Ge", "Ge", "Ge", "Ge", "Ge", "Ge", "Ge"], "cartesian_positions_angstrom": [[-6.292, -10.721, -16.376], [-6.298, -5.81, -16.304], [-1.962, -3.41, -16.235], [-10.607, -8.29, -16.231], [-6.302, -0.928, -16.241], [-8.406, -7.088, -15.57], [-4.156, -4.541, -15.569], [-8.408, -11.952, -15.536], [-4.182, -9.415, -15.437], [-8.46, -2.187, -15.334], [-4.202, -11.878, -15.01], [-8.424, -9.54, -14.763], [-4.252, -6.919, -14.71], [-4.098, -2.146, -14.664], [-8.368, -4.717, -14.595], [-6.263, -3.383, -14.335], [-10.619, -10.764, -14.327], [-6.294, -8.366, -14.189], [-1.97, -0.85, -14.168], [-10.606, -5.82, -14.095], [-10.63, -8.271, -13.481], [-6.396, -1.028, -13.44], [-1.819, -3.238, -13.419], [-8.26, -6.99, -12.435], [-8.497, -11.874, -12.307], [-8.155, -2.593, -12.295], [-6.428, -10.171, -12.237], [-4.359, -11.865, -12.097], [-5.109, -6.78, -12.042], [-4.412, -2.614, -12.027], [-6.35, -4.324, -11.889], [-10.844, -10.222, -11.848], [-2.899, -4.728, -11.81], [-8.633, -1.524, -9.918], [-4.187, -1.366, -9.835], [-8.579, -7.544, -9.772], [-2.102, -3.196, -9.726], [-6.545, -9.242, -9.689], [-4.422, -7.64, -9.634], [-6.373, -2.941, -9.57], [-10.779, -8.926, -9.559], [-10.809, -10.698, -7.602], [-6.467, -10.75, -7.565], [-8.627, -0.038, -7.569], [-8.624, -6.113, -7.559], [-6.483, -4.563, -7.546], [-2.159, -4.607, -7.538], [-4.344, -6.085, -7.52], [-8.643, -12.187, -7.496], [-6.478, -3.054, -5.399], [-8.638, -7.635, -5.399], [-2.16, -3.054, -5.399], [-4.319, -7.635, -5.399], [-6.478, -9.162, -5.399], [-4.319, -1.527, -5.399], [-10.797, -9.162, -5.399], [-8.638, -1.527, -5.399], [-4.319, 0.0, -3.239], [-6.478, -4.581, -3.239], [0.0, 0.0, -3.239], [-2.16, -4.581, -3.239], [-4.319, -6.108, -3.239], [-6.478, -10.689, -3.239], [-8.638, -6.108, -3.239], [-10.797, -10.689, -3.239], [-6.478, -9.162, -1.08], [-4.319, -1.527, -1.08], [-10.797, -9.162, -1.08], [-8.638, -1.527, -1.08], [-2.16, -3.054, -1.08], [-4.319, -7.635, -1.08], [-6.478, -3.054, -1.08], [-8.638, -7.635, -1.08], [-4.319, -6.108, 1.08], [-6.478, -10.689, 1.08], [-8.638, -6.108, 1.08], [-10.797, -10.689, 1.08], [-8.638, 0.0, 1.08], [-2.16, -4.581, 1.08], [-4.319, 0.0, 1.08], [-6.478, -4.581, 1.08], [-2.16, -3.054, 3.239], [-4.319, -7.635, 3.239], [-6.478, -3.054, 3.239], [-8.638, -7.635, 3.239], [-10.797, -9.162, 3.239], [-8.638, -1.527, 3.239], [-6.478, -9.162, 3.239], [-4.319, -1.527, 3.239], [-8.638, 0.0, 5.399], [-2.16, -4.581, 5.399], [-4.319, 0.0, 5.399], [-6.478, -4.581, 5.399], [-8.638, -6.108, 5.399], [-10.797, -10.689, 5.399], [-4.319, -6.108, 5.399], [-6.478, -10.689, 5.399], [-4.329, -1.617, 7.491], [-6.454, -9.104, 7.495], [-10.825, -9.117, 7.526], [-2.146, -3.096, 7.557], [-8.641, -1.562, 7.57], [-8.639, -7.622, 7.582], [-6.505, -3.11, 7.594], [-4.319, -7.569, 7.602], [-8.649, -12.121, 9.44], [-6.466, -10.692, 9.602], [-10.832, -10.699, 9.663], [-8.649, -0.04, 9.705], [-8.626, -6.082, 9.714], [-2.156, -4.577, 9.78], [-4.314, -6.142, 9.842], [-6.47, -4.564, 9.874], [-4.39, -1.468, 11.632], [-2.091, -2.895, 11.811], [-6.556, -9.355, 11.872], [-8.736, -7.648, 11.927], [-10.855, -9.355, 11.917], [-4.393, -7.801, 11.94], [-6.626, -3.034, 12.052], [-8.629, -1.271, 12.06], [-8.155, -11.606, 13.211], [-3.069, -4.597, 13.755], [-9.264, -5.857, 13.996], [-8.527, -9.055, 14.11], [-4.141, -2.165, 14.129], [-12.779, -11.904, 14.183], [-4.049, -6.905, 14.303], [-10.754, -10.356, 14.572], [-1.929, -0.977, 14.752], [-6.446, -3.302, 14.768], [-6.224, -8.197, 14.793], [-6.312, -0.788, 15.261], [-6.233, -10.674, 15.484], [-6.284, -5.765, 15.538], [-10.635, -7.972, 15.557], [-1.91, -3.363, 15.65], [-8.464, -11.823, 16.156], [-4.196, -4.455, 16.228], [-4.139, -9.363, 16.283], [-8.434, -2.059, 16.312], [-8.361, -6.996, 16.433], [-4.144, -2.029, 16.919], [-8.441, -9.432, 16.94], [-12.744, -11.83, 16.997], [-8.418, -4.526, 16.986], [-4.143, -6.892, 17.028], [-6.285, -8.192, 17.696], [-10.595, -5.719, 17.677], [-6.265, -3.27, 17.713], [-1.98, -0.84, 17.674], [-10.594, -10.608, 17.663], [-6.273, -10.626, 18.453], [-10.599, -8.169, 18.411], [-6.277, -5.722, 18.475], [-1.986, -3.278, 18.474], [-6.306, -0.829, 18.409], [-4.115, -9.395, 19.115], [-8.44, -6.963, 19.166], [-4.128, -4.493, 19.132], [-8.458, -2.056, 19.136], [-8.453, -11.84, 19.083], [-4.126, -6.953, 19.899], [-8.444, -4.5, 19.896], [-4.137, -2.049, 19.936], [-12.773, -11.837, 19.923], [-8.433, -9.405, 19.925], [-10.607, -5.718, 20.614], [-6.29, -3.271, 20.603], [-1.973, -0.84, 20.608], [-10.607, -10.615, 20.56], [-6.282, -8.175, 20.618], [-10.614, -8.18, 21.325], [-6.29, -5.722, 21.369], [-1.937, -3.279, 21.371], [-6.322, -0.832, 21.352], [-6.288, -10.621, 21.343], [-4.118, -9.436, 22.069], [-8.461, -6.94, 22.024], [-4.108, -4.495, 22.028], [-8.44, -2.076, 22.156], [-8.495, -11.802, 22.006]]}, "structure_relaxed_in_r2scan": {"lattice_angstrom": [[-8.638, 0.0, 0.0], [-4.319, -12.216, 0.0], [2.177, 3.747, 39.08]], "species": ["Ti", "Ti", "Ti", "Ti", "Ti", "Ge", "Ge", "Ge", "Ge", "Ge", "Ge", "Ge", "Ge", "Ge", "Ge", "Ti", "Ti", "Ti", "Ti", "Ti", "Ge", "Ge", "Ge", "In", "In", "Ti", "As", "In", "In", "Ti", "As", "As", "As", "As", "As", "As", "In", "In", "As", "In", "In", "As", "As", "In", "In", "As", "As", "In", "In", "In", "As", "In", "As", "In", "As", "In", "As", "In", "As", "In", "As", "In", "As", "In", "As", "In", "As", "In", "As", "In", "As", "In", "As", "In", "As", "In", "As", "In", "As", "In", "As", "In", "As", "In", "As", "In", "As", "In", "As", "In", "As", "In", "As", "In", "As", "In", "As", "As", "In", "In", "In", "As", "As", "In", "As", "In", "As", "As", "In", "In", "As", "In", "As", "As", "In", "In", "As", "In", "As", "In", "As", "In", "Ge", "In", "Ti", "Ti", "Ti", "Ti", "Ge", "Ge", "Ge", "Ge", "Ge", "Ge", "Ge", "Ge", "Ge", "Ti", "Ti", "Ti", "Ti", "Ti", "Ge", "Ge", "Ge", "Ge", "Ge", "Ge", "Ge", "Ge", "Ge", "Ge", "Ti", "Ti", "Ti", "Ti", "Ti", "Ge", "Ge", "Ge", "Ge", "Ge", "Ge", "Ge", "Ge", "Ge", "Ge", "Ti", "Ti", "Ti", "Ti", "Ti", "Ge", "Ge", "Ge", "Ge", "Ge", "Ge", "Ge", "Ge", "Ge", "Ge"], "cartesian_positions_angstrom": [[-6.316, -10.7, -16.353], [-6.316, -5.789, -16.311], [-1.976, -3.393, -16.181], [-10.621, -8.274, -16.19], [-6.313, -0.921, -16.169], [-8.415, -7.082, -15.57], [-4.172, -4.553, -15.584], [-8.417, -11.938, -15.517], [-4.207, -9.415, -15.435], [-8.46, -2.18, -15.418], [-4.236, -11.863, -15.011], [-8.45, -9.511, -14.788], [-4.271, -6.924, -14.745], [-4.121, -2.156, -14.737], [-8.379, -4.682, -14.652], [-6.27, -3.374, -14.306], [-10.643, -10.769, -14.31], [-6.32, -8.36, -14.189], [-1.99, -0.875, -14.226], [-10.63, -5.792, -14.156], [-10.731, -8.257, -13.455], [-6.384, -1.057, -13.374], [-1.791, -3.22, -13.406], [-8.295, -6.931, -12.474], [-8.435, -11.902, -12.345], [-8.137, -2.633, -12.236], [-6.377, -10.153, -12.23], [-4.317, -11.918, -12.209], [-5.172, -6.86, -12.062], [-4.384, -2.628, -12.064], [-6.319, -4.366, -11.845], [-10.812, -10.18, -11.85], [-2.832, -4.717, -11.779], [-8.608, -1.526, -9.876], [-4.171, -1.376, -9.832], [-8.55, -7.517, -9.781], [-2.086, -3.159, -9.718], [-6.532, -9.25, -9.7], [-4.414, -7.632, -9.638], [-6.349, -2.942, -9.564], [-10.757, -8.892, -9.561], [-10.798, -10.675, -7.592], [-6.452, -10.744, -7.547], [-8.605, -0.043, -7.596], [-8.622, -6.112, -7.575], [-6.481, -4.565, -7.523], [-2.158, -4.604, -7.524], [-4.344, -6.084, -7.539], [-8.637, -12.189, -7.534], [-6.478, -3.054, -5.399], [-8.638, -7.635, -5.399], [-2.16, -3.054, -5.399], [-4.319, -7.635, -5.399], [-6.478, -9.162, -5.399], [-4.319, -1.527, -5.399], [-10.797, -9.162, -5.399], [-8.638, -1.527, -5.399], [-4.319, 0.0, -3.239], [-6.478, -4.581, -3.239], [0.0, 0.0, -3.239], [-2.16, -4.581, -3.239], [-4.319, -6.108, -3.239], [-6.478, -10.689, -3.239], [-8.638, -6.108, -3.239], [-10.797, -10.689, -3.239], [-6.478, -9.162, -1.08], [-4.319, -1.527, -1.08], [-10.797, -9.162, -1.08], [-8.638, -1.527, -1.08], [-2.16, -3.054, -1.08], [-4.319, -7.635, -1.08], [-6.478, -3.054, -1.08], [-8.638, -7.635, -1.08], [-4.319, -6.108, 1.08], [-6.478, -10.689, 1.08], [-8.638, -6.108, 1.08], [-10.797, -10.689, 1.08], [-8.638, 0.0, 1.08], [-2.16, -4.581, 1.08], [-4.319, 0.0, 1.08], [-6.478, -4.581, 1.08], [-2.16, -3.054, 3.239], [-4.319, -7.635, 3.239], [-6.478, -3.054, 3.239], [-8.638, -7.635, 3.239], [-10.797, -9.162, 3.239], [-8.638, -1.527, 3.239], [-6.478, -9.162, 3.239], [-4.319, -1.527, 3.239], [-8.638, 0.0, 5.399], [-2.16, -4.581, 5.399], [-4.319, 0.0, 5.399], [-6.478, -4.581, 5.399], [-8.638, -6.108, 5.399], [-10.797, -10.689, 5.399], [-4.319, -6.108, 5.399], [-6.478, -10.689, 5.399], [-4.336, -1.596, 7.49], [-6.457, -9.119, 7.531], [-10.826, -9.126, 7.556], [-2.153, -3.089, 7.579], [-8.638, -1.561, 7.546], [-8.641, -7.623, 7.563], [-6.501, -3.12, 7.626], [-4.321, -7.572, 7.58], [-8.639, -12.118, 9.483], [-6.456, -10.683, 9.625], [-10.833, -10.689, 9.676], [-8.642, -0.042, 9.705], [-8.629, -6.097, 9.731], [-2.15, -4.562, 9.776], [-4.298, -6.136, 9.833], [-6.468, -4.575, 9.871], [-4.401, -1.494, 11.608], [-2.103, -2.893, 11.858], [-6.573, -9.338, 11.932], [-8.757, -7.662, 11.904], [-10.879, -9.315, 11.949], [-4.407, -7.749, 11.915], [-6.619, -3.021, 12.078], [-8.632, -1.272, 12.043], [-8.205, -11.635, 13.212], [-3.011, -4.622, 13.77], [-9.186, -5.885, 14.002], [-8.485, -9.099, 14.174], [-4.132, -2.154, 14.153], [-12.775, -11.912, 14.193], [-4.027, -6.924, 14.33], [-10.769, -10.339, 14.59], [-1.914, -0.975, 14.726], [-6.428, -3.333, 14.757], [-6.197, -8.209, 14.79], [-6.319, -0.826, 15.25], [-6.238, -10.666, 15.516], [-6.275, -5.767, 15.533], [-10.612, -7.973, 15.529], [-1.914, -3.337, 15.644], [-8.472, -11.827, 16.146], [-4.206, -4.455, 16.236], [-4.146, -9.36, 16.317], [-8.435, -2.045, 16.311], [-8.342, -7.018, 16.417], [-4.134, -2.029, 16.944], [-8.452, -9.436, 17.003], [-12.745, -11.827, 17.004], [-8.438, -4.508, 17.02], [-4.144, -6.897, 17.043], [-6.285, -8.183, 17.71], [-10.599, -5.725, 17.64], [-6.278, -3.266, 17.727], [-1.972, -0.84, 17.666], [-10.609, -10.606, 17.668], [-6.28, -10.619, 18.443], [-10.599, -8.169, 18.41], [-6.302, -5.713, 18.444], [-1.986, -3.284, 18.448], [-6.307, -0.832, 18.41], [-4.118, -9.398, 19.149], [-8.46, -6.944, 19.175], [-4.126, -4.516, 19.142], [-8.466, -2.058, 19.158], [-8.452, -11.841, 19.112], [-4.122, -6.964, 19.912], [-8.462, -4.499, 19.894], [-4.137, -2.057, 19.898], [-12.772, -11.843, 19.929], [-8.435, -9.392, 19.905], [-10.621, -5.724, 20.636], [-6.298, -3.276, 20.603], [-1.977, -0.848, 20.624], [-10.606, -10.617, 20.545], [-6.277, -8.175, 20.653], [-10.602, -8.187, 21.321], [-6.296, -5.723, 21.355], [-1.96, -3.278, 21.354], [-6.306, -0.829, 21.383], [-6.286, -10.622, 21.324], [-4.109, -9.437, 22.051], [-8.453, -6.951, 22.038], [-4.123, -4.502, 22.018], [-8.441, -2.082, 22.097], [-8.48, -11.795, 22.0]]}}, {"contact_face": "(100)", "contact_strains_percent": [5.6, -0.6], "area_angstrom2": 79.1, "formula": "As37Ge34In35Ti22", "electron_barrier_eV": -0.6, "hole_barrier_eV": 0.85, "interface_energy_J_per_m2": 0.92, "rough_electron_barriers_at_the_semiconductors_upper_and_lower_faces_from_the_field_in_its_middle_eV": [-0.8, -0.4], "k_mesh": [4, 2, 1], "largest_force_eV_per_angstrom": 0.06, "relaxation_settled": true, "thickest_mixed_layer_angstrom": 1.7, "contact_atoms": 56, "contact_atoms_over_3.6_angstrom_from_the_semiconductors": 32, "structure_from_the_learned_potential": {"lattice_angstrom": [[0.0, 6.108, 0.0], [-12.957, 0.0, 0.0], [0.037, -2.988, 37.811]], "species": ["Ge", "Ti", "Ti", "Ge", "Ge", "Ge", "Ge", "Ge", "Ti", "Ti", "Ge", "Ge", "Ti", "As", "Ti", "In", "As", "As", "In", "As", "In", "As", "In", "As", "In", "In", "As", "As", "In", "As", "In", "As", "In", "In", "As", "In", "As", "In", "As", "In", "As", "In", "As", "In", "As", "In", "As", "In", "As", "In", "As", "In", "As", "In", "As", "In", "As", "In", "As", "In", "As", "In", "As", "In", "As", "In", "As", "In", "As", "In", "In", "As", "In", "As", "As", "In", "In", "As", "As", "In", "As", "Ge", "As", "As", "In", "Ti", "In", "Ti", "As", "Ge", "Ti", "Ge", "Ti", "Ti", "Ge", "Ge", "Ge", "Ti", "Ge", "Ti", "Ge", "Ge", "Ge", "Ti", "Ge", "Ge", "Ge", "Ge", "Ti", "Ti", "Ti", "Ti", "Ge", "Ge", "Ge", "Ge", "Ge", "Ge", "Ge", "Ge", "Ti", "Ti", "Ti", "Ti", "Ge", "Ge", "Ge", "Ge"], "cartesian_positions_angstrom": [[-1.07, 3.202, -16.07], [-5.554, 5.224, -15.96], [-11.964, 5.146, -15.905], [-9.883, 0.947, -15.689], [-7.603, 3.361, -15.672], [-3.426, 0.875, -15.574], [-7.553, 0.246, -14.758], [-0.928, 0.365, -14.749], [-11.889, 2.29, -14.673], [-5.546, 2.17, -14.65], [-9.847, 4.156, -14.584], [-3.974, 4.294, -14.142], [-2.122, 2.543, -13.728], [-0.176, 4.255, -13.498], [-8.661, 2.151, -13.423], [-8.885, 5.587, -12.243], [-6.403, 1.825, -12.189], [-10.843, 1.564, -12.147], [-4.325, 6.056, -12.074], [-2.1, 1.406, -11.546], [-12.866, 6.016, -11.535], [-8.63, 4.524, -9.836], [-6.411, 3.057, -9.811], [-4.353, 4.684, -9.772], [-10.752, 2.938, -9.781], [-2.217, 3.15, -9.574], [-12.883, 4.466, -9.476], [-6.497, 1.55, -7.626], [-8.614, 6.064, -7.6], [-10.748, 1.5, -7.576], [-4.354, 6.123, -7.54], [-2.18, 1.517, -7.515], [-12.939, 0.056, -7.468], [-10.797, 3.054, -5.399], [0.0, 4.581, -5.399], [-6.478, 3.054, -5.399], [-8.638, 4.581, -5.399], [-2.16, 3.054, -5.399], [-4.319, 4.581, -5.399], [-8.638, 0.0, -3.239], [-10.797, 1.527, -3.239], [-4.319, 0.0, -3.239], [-6.478, 1.527, -3.239], [0.0, 0.0, -3.239], [-2.16, 1.527, -3.239], [-6.478, 3.054, -1.08], [-8.638, 4.581, -1.08], [-2.16, 3.054, -1.08], [-4.319, 4.581, -1.08], [-10.797, 3.054, -1.08], [0.0, 4.581, -1.08], [-4.319, 0.0, 1.08], [-6.478, 1.527, 1.08], [0.0, 0.0, 1.08], [-2.16, 1.527, 1.08], [-8.638, 0.0, 1.08], [-10.797, 1.527, 1.08], [-2.16, 3.054, 3.239], [-4.319, 4.581, 3.239], [-10.797, 3.054, 3.239], [0.0, 4.581, 3.239], [-6.478, 3.054, 3.239], [-8.638, 4.581, 3.239], [0.0, 0.0, 5.399], [-2.16, 1.527, 5.399], [-8.638, 0.0, 5.399], [-10.797, 1.527, 5.399], [-4.319, 0.0, 5.399], [-6.478, 1.527, 5.399], [-10.798, 3.132, 7.469], [-2.2, 3.052, 7.508], [-0.035, 4.567, 7.54], [-6.476, 3.022, 7.576], [-4.352, 4.569, 7.579], [-8.607, 4.612, 7.634], [-12.847, 0.069, 9.573], [-8.638, 0.243, 9.623], [-10.818, 1.718, 9.685], [-2.162, 1.483, 9.691], [-4.235, 5.805, 9.906], [-6.316, 1.581, 9.952], [-2.615, 3.566, 11.03], [-0.598, 4.81, 11.844], [-9.023, 5.298, 12.106], [-11.621, 2.442, 12.153], [-6.537, 0.148, 12.127], [-6.416, 3.262, 12.265], [-1.592, 1.181, 12.391], [-3.93, 0.092, 12.656], [-8.886, 1.643, 13.119], [-11.473, 5.394, 13.196], [-3.285, 2.851, 13.327], [-2.005, 5.307, 14.296], [-4.758, 4.527, 14.459], [0.037, 1.146, 14.446], [-6.441, 1.211, 14.475], [-10.584, 3.425, 14.536], [-8.678, 5.385, 14.606], [0.034, 4.205, 15.486], [-2.001, 2.285, 15.57], [-3.987, 0.549, 15.624], [-10.792, 0.237, 15.7], [-6.887, 3.966, 15.676], [-8.782, 2.145, 15.802], [-1.061, 0.147, 16.856], [-7.528, 0.158, 16.924], [-3.289, 4.222, 16.769], [-9.763, 4.268, 17.059], [-11.878, 2.256, 16.91], [-5.461, 2.215, 16.924], [-5.38, 5.275, 18.062], [-11.931, 5.258, 18.119], [-3.28, 1.208, 18.181], [-9.686, 1.211, 18.209], [-1.124, 3.195, 18.094], [-7.564, 3.224, 18.233], [-4.358, 3.288, 19.425], [-10.83, 3.226, 19.455], [-6.445, 1.168, 19.461], [0.064, 1.224, 19.412], [-2.234, 5.233, 19.354], [-8.682, 5.269, 19.486], [-8.669, 2.223, 20.656], [-2.202, 2.24, 20.625], [-6.515, 4.37, 20.665], [-0.05, 4.253, 20.579], [-4.274, 0.154, 20.785], [-10.762, 0.127, 20.728]]}, "structure_relaxed_in_r2scan": {"lattice_angstrom": [[0.0, 6.108, 0.0], [-12.957, 0.0, 0.0], [0.042, -2.982, 37.765]], "species": ["Ge", "Ti", "Ti", "Ge", "Ge", "Ge", "Ge", "Ge", "Ti", "Ti", "Ge", "Ge", "Ti", "As", "Ti", "In", "As", "As", "In", "As", "In", "As", "In", "As", "In", "In", "As", "As", "In", "As", "In", "As", "In", "In", "As", "In", "As", "In", "As", "In", "As", "In", "As", "In", "As", "In", "As", "In", "As", "In", "As", "In", "As", "In", "As", "In", "As", "In", "As", "In", "As", "In", "As", "In", "As", "In", "As", "In", "As", "In", "In", "As", "In", "As", "As", "In", "In", "As", "As", "In", "As", "Ge", "As", "As", "In", "Ti", "In", "Ti", "As", "Ge", "Ti", "Ge", "Ti", "Ti", "Ge", "Ge", "Ge", "Ti", "Ge", "Ti", "Ge", "Ge", "Ge", "Ti", "Ge", "Ge", "Ge", "Ge", "Ti", "Ti", "Ti", "Ti", "Ge", "Ge", "Ge", "Ge", "Ge", "Ge", "Ge", "Ge", "Ti", "Ti", "Ti", "Ti", "Ge", "Ge", "Ge", "Ge"], "cartesian_positions_angstrom": [[-1.14, 3.17, -16.096], [-5.527, 5.241, -15.919], [-11.996, 5.168, -15.881], [-9.881, 0.967, -15.661], [-7.613, 3.364, -15.683], [-3.406, 0.982, -15.559], [-7.54, 0.201, -14.72], [-0.949, 0.38, -14.732], [-11.888, 2.288, -14.675], [-5.58, 2.183, -14.651], [-9.836, 4.147, -14.577], [-4.012, 4.256, -14.106], [-2.045, 2.662, -13.725], [-0.065, 4.279, -13.467], [-8.668, 2.121, -13.427], [-8.889, 5.571, -12.285], [-6.414, 1.854, -12.161], [-10.87, 1.603, -12.154], [-4.385, 6.084, -12.11], [-2.124, 1.364, -11.594], [-12.855, 6.031, -11.508], [-8.636, 4.555, -9.834], [-6.42, 3.067, -9.806], [-4.363, 4.696, -9.769], [-10.745, 2.952, -9.805], [-2.243, 3.131, -9.654], [-12.906, 4.445, -9.464], [-6.503, 1.553, -7.606], [-8.625, 6.068, -7.616], [-10.758, 1.51, -7.574], [-4.348, 6.131, -7.556], [-2.184, 1.538, -7.53], [-12.95, 0.057, -7.49], [-10.797, 3.054, -5.399], [0.0, 4.581, -5.399], [-6.478, 3.054, -5.399], [-8.638, 4.581, -5.399], [-2.16, 3.054, -5.399], [-4.319, 4.581, -5.399], [-8.638, 0.0, -3.239], [-10.797, 1.527, -3.239], [-4.319, 0.0, -3.239], [-6.478, 1.527, -3.239], [0.0, 0.0, -3.239], [-2.16, 1.527, -3.239], [-6.478, 3.054, -1.08], [-8.638, 4.581, -1.08], [-2.16, 3.054, -1.08], [-4.319, 4.581, -1.08], [-10.797, 3.054, -1.08], [0.0, 4.581, -1.08], [-4.319, 0.0, 1.08], [-6.478, 1.527, 1.08], [0.0, 0.0, 1.08], [-2.16, 1.527, 1.08], [-8.638, 0.0, 1.08], [-10.797, 1.527, 1.08], [-2.16, 3.054, 3.239], [-4.319, 4.581, 3.239], [-10.797, 3.054, 3.239], [0.0, 4.581, 3.239], [-6.478, 3.054, 3.239], [-8.638, 4.581, 3.239], [0.0, 0.0, 5.399], [-2.16, 1.527, 5.399], [-8.638, 0.0, 5.399], [-10.797, 1.527, 5.399], [-4.319, 0.0, 5.399], [-6.478, 1.527, 5.399], [-10.801, 3.146, 7.484], [-2.201, 3.026, 7.547], [-0.047, 4.567, 7.536], [-6.478, 3.016, 7.602], [-4.35, 4.55, 7.548], [-8.608, 4.629, 7.622], [-12.86, 0.038, 9.636], [-8.618, 0.248, 9.655], [-10.83, 1.69, 9.649], [-2.219, 1.379, 9.661], [-4.315, 5.672, 9.956], [-6.317, 1.608, 9.96], [-2.58, 3.513, 11.0], [-0.582, 4.739, 11.87], [-9.054, 5.359, 12.126], [-11.508, 2.484, 12.133], [-6.453, 0.079, 12.116], [-6.404, 3.277, 12.262], [-1.634, 1.199, 12.4], [-3.946, 0.081, 12.703], [-8.856, 1.736, 13.118], [-11.504, 5.431, 13.206], [-3.261, 2.902, 13.341], [-2.004, 5.344, 14.279], [-4.713, 4.538, 14.534], [0.033, 1.201, 14.39], [-6.488, 1.134, 14.503], [-10.592, 3.458, 14.569], [-8.656, 5.405, 14.616], [0.038, 4.265, 15.536], [-1.973, 2.314, 15.548], [-3.97, 0.569, 15.67], [-10.79, 0.258, 15.664], [-6.876, 3.912, 15.589], [-8.783, 2.146, 15.807], [-1.025, 0.225, 16.871], [-7.543, 0.15, 16.931], [-3.297, 4.211, 16.804], [-9.735, 4.293, 17.024], [-11.849, 2.277, 16.864], [-5.465, 2.226, 16.908], [-5.37, 5.308, 18.071], [-11.888, 5.286, 18.122], [-3.301, 1.221, 18.228], [-9.719, 1.198, 18.217], [-1.087, 3.243, 18.083], [-7.559, 3.25, 18.202], [-4.32, 3.322, 19.428], [-10.811, 3.236, 19.421], [-6.478, 1.186, 19.444], [0.046, 1.244, 19.38], [-2.253, 5.234, 19.338], [-8.678, 5.281, 19.495], [-8.662, 2.247, 20.666], [-2.16, 2.295, 20.647], [-6.512, 4.368, 20.659], [-0.021, 4.289, 20.561], [-4.269, 0.181, 20.758], [-10.786, 0.167, 20.699]]}}, {"contact_face": "(001)", "contact_strains_percent": [-0.5, -2.3], "area_angstrom2": 105.5, "formula": "As49Ge77In48Ti42", "electron_barrier_eV": -0.57, "hole_barrier_eV": 0.82, "interface_energy_J_per_m2": 1.21, "rough_electron_barriers_at_the_semiconductors_upper_and_lower_faces_from_the_field_in_its_middle_eV": [-0.45, -0.69], "k_mesh": [4, 2, 1], "largest_force_eV_per_angstrom": 0.052, "relaxation_settled": true, "thickest_mixed_layer_angstrom": 2.0, "contact_atoms": 119, "contact_atoms_over_3.6_angstrom_from_the_semiconductors": 87, "structure_from_the_learned_potential": {"lattice_angstrom": [[-8.638, 0.0, 0.0], [-4.319, -12.216, 0.0], [-4.438, -4.767, 44.046]], "species": ["Ge", "Ge", "Ge", "Ge", "Ge", "Ge", "Ge", "Ge", "Ge", "Ti", "Ge", "Ti", "Ti", "Ti", "Ti", "Ge", "Ge", "Ge", "Ge", "Ti", "Ti", "Ti", "Ti", "Ge", "Ge", "Ge", "Ti", "Ge", "Ge", "As", "Ti", "As", "In", "As", "As", "As", "In", "In", "In", "As", "As", "In", "In", "In", "In", "As", "As", "As", "As", "As", "As", "In", "In", "In", "In", "In", "As", "In", "As", "In", "As", "In", "As", "In", "As", "In", "As", "In", "As", "In", "As", "In", "As", "In", "As", "In", "As", "In", "As", "In", "As", "In", "As", "In", "As", "In", "As", "In", "As", "In", "As", "In", "As", "In", "As", "In", "As", "In", "As", "In", "As", "In", "As", "In", "In", "As", "In", "As", "As", "As", "In", "In", "In", "As", "In", "As", "In", "As", "As", "In", "As", "In", "As", "Ti", "In", "In", "As", "Ge", "Ge", "Ge", "As", "Ge", "Ge", "Ti", "Ti", "Ge", "Ti", "Ti", "Ge", "Ge", "Ti", "Ti", "Ti", "Ti", "Ti", "Ti", "Ge", "Ge", "Ge", "Ge", "Ge", "Ge", "Ge", "Ge", "Ge", "Ge", "Ge", "Ge", "Ge", "Ge", "Ge", "Ge", "Ge", "Ge", "Ge", "Ge", "Ti", "Ti", "Ti", "Ti", "Ti", "Ti", "Ti", "Ti", "Ti", "Ti", "Ge", "Ge", "Ge", "Ge", "Ge", "Ge", "Ge", "Ge", "Ge", "Ge", "Ge", "Ge", "Ge", "Ge", "Ge", "Ge", "Ge", "Ge", "Ge", "Ge", "Ti", "Ti", "Ti", "Ti", "Ti", "Ti", "Ti", "Ti", "Ti", "Ti", "Ge", "Ge", "Ge", "Ge", "Ge", "Ge", "Ge", "Ge", "Ge", "Ge"], "cartesian_positions_angstrom": [[-5.298, -11.392, -16.752], [-8.156, -11.291, -16.724], [-3.714, -8.718, -16.729], [-3.761, -3.878, -16.718], [-9.557, -3.945, -16.686], [-8.097, -6.387, -16.656], [-5.247, -1.508, -16.616], [-5.266, -6.46, -16.654], [-9.51, -8.878, -16.667], [-2.305, -6.382, -16.712], [-8.17, -1.436, -16.502], [-11.049, -11.275, -16.659], [-6.661, -3.944, -16.646], [-6.645, -8.871, -16.679], [-2.38, -1.49, -16.643], [-4.567, -10.029, -14.816], [-3.728, -6.176, -14.587], [-9.566, -11.238, -14.544], [-8.158, -3.917, -14.546], [-6.641, -1.617, -14.457], [-2.317, -3.891, -14.52], [-6.811, -11.255, -14.486], [-6.656, -6.327, -14.463], [-5.12, -3.965, -14.477], [-8.106, -8.833, -14.468], [-9.449, -6.554, -14.434], [-10.946, -8.814, -14.428], [-3.915, -1.646, -14.29], [-1.188, -1.417, -14.238], [-4.743, -7.774, -13.172], [-8.746, -2.8, -12.306], [-6.505, -4.32, -12.242], [-12.697, -12.074, -12.238], [-10.712, -10.302, -12.105], [-6.333, -10.61, -11.995], [-2.059, -4.482, -11.955], [-8.585, -12.021, -11.9], [-8.569, -6.223, -11.878], [-4.303, -5.895, -11.336], [-8.626, -1.496, -9.943], [-4.358, -1.455, -9.826], [-10.783, -9.149, -9.72], [-6.453, -3.052, -9.728], [-6.438, -9.181, -9.744], [-2.215, -2.982, -9.722], [-8.592, -7.665, -9.69], [-4.296, -7.663, -9.424], [-10.787, -10.71, -7.598], [-6.484, -10.722, -7.602], [-2.131, -4.538, -7.597], [-6.489, -4.562, -7.585], [-8.634, -0.006, -7.56], [-4.325, -0.023, -7.553], [-8.633, -6.108, -7.54], [-4.302, -6.019, -7.412], [-6.478, -3.054, -5.399], [-8.638, -7.635, -5.399], [-2.16, -3.054, -5.399], [-4.319, -7.635, -5.399], [-6.478, -9.162, -5.399], [-4.319, -1.527, -5.399], [-10.797, -9.162, -5.399], [-8.638, -1.527, -5.399], [-4.319, 0.0, -3.239], [-6.478, -4.581, -3.239], [0.0, 0.0, -3.239], [-2.16, -4.581, -3.239], [-4.319, -6.108, -3.239], [-6.478, -10.689, -3.239], [-8.638, -6.108, -3.239], [-10.797, -10.689, -3.239], [-6.478, -9.162, -1.08], [-4.319, -1.527, -1.08], [-10.797, -9.162, -1.08], [-8.638, -1.527, -1.08], [-2.16, -3.054, -1.08], [-4.319, -7.635, -1.08], [-6.478, -3.054, -1.08], [-8.638, -7.635, -1.08], [-4.319, -6.108, 1.08], [-6.478, -10.689, 1.08], [-8.638, -6.108, 1.08], [-10.797, -10.689, 1.08], [-8.638, 0.0, 1.08], [-2.16, -4.581, 1.08], [-4.319, 0.0, 1.08], [-6.478, -4.581, 1.08], [-2.16, -3.054, 3.239], [-4.319, -7.635, 3.239], [-6.478, -3.054, 3.239], [-8.638, -7.635, 3.239], [-10.797, -9.162, 3.239], [-8.638, -1.527, 3.239], [-6.478, -9.162, 3.239], [-4.319, -1.527, 3.239], [-8.638, 0.0, 5.399], [-2.16, -4.581, 5.399], [-4.319, 0.0, 5.399], [-6.478, -4.581, 5.399], [-8.638, -6.108, 5.399], [-10.797, -10.689, 5.399], [-4.319, -6.108, 5.399], [-6.478, -10.689, 5.399], [-6.509, -2.996, 7.488], [-2.153, -3.048, 7.533], [-4.315, -1.573, 7.495], [-6.501, -9.124, 7.546], [-4.294, -7.686, 7.518], [-8.654, -1.489, 7.621], [-8.68, -7.605, 7.606], [-10.777, -9.24, 7.598], [-8.674, -5.825, 9.545], [-4.43, -6.109, 9.582], [-6.412, -10.698, 9.699], [-4.122, -0.198, 9.701], [-6.464, -4.436, 9.704], [-8.567, -0.013, 9.845], [-10.605, -10.836, 9.745], [-2.341, -4.441, 9.909], [-3.042, -2.195, 11.574], [-4.135, -7.798, 11.626], [-10.334, -9.176, 11.811], [-8.855, -1.586, 11.997], [-2.422, -6.036, 12.076], [-7.103, -10.115, 12.171], [-6.451, -3.123, 12.026], [-8.666, -6.807, 11.994], [-4.956, -9.885, 13.87], [-3.376, -4.937, 14.138], [-7.284, -7.664, 14.071], [-7.664, -12.297, 14.155], [-6.215, -5.155, 14.065], [-1.576, -2.905, 14.0], [-4.803, -12.416, 14.24], [-8.987, -5.277, 14.205], [-6.818, -1.386, 14.294], [-4.588, -7.342, 14.192], [-4.48, -2.506, 14.23], [-10.469, -7.574, 14.291], [-11.231, -10.96, 14.121], [-8.905, -9.898, 14.343], [-9.008, -12.4, 16.389], [-4.657, -5.052, 16.407], [-8.897, -2.542, 16.342], [-8.901, -7.486, 16.349], [-4.614, -9.958, 16.453], [-7.496, -4.996, 16.296], [-10.43, -5.045, 16.345], [-6.178, -12.372, 16.397], [-6.035, -2.668, 16.391], [-7.366, -9.909, 16.379], [-3.238, -7.562, 16.42], [-6.041, -7.474, 16.412], [-3.1, -2.599, 16.391], [-10.38, -9.917, 16.431], [-11.9, -12.332, 16.509], [-8.214, -8.733, 18.558], [-3.888, -6.256, 18.593], [-8.238, -3.817, 18.55], [-3.914, -1.398, 18.582], [-12.572, -11.115, 18.66], [-9.664, -11.166, 18.594], [-5.368, -8.698, 18.62], [-9.648, -6.269, 18.555], [-5.341, -3.833, 18.606], [-1.04, -1.389, 18.584], [-6.78, -1.4, 18.617], [-6.79, -11.154, 18.643], [-11.109, -8.713, 18.64], [-6.791, -6.238, 18.593], [-2.47, -3.843, 18.606], [-6.8, -8.713, 20.793], [-2.458, -6.272, 20.766], [-6.796, -3.829, 20.768], [-2.473, -1.382, 20.776], [-11.102, -11.148, 20.795], [-5.344, -1.39, 20.792], [-5.368, -11.164, 20.824], [-9.652, -8.702, 20.796], [-5.353, -6.279, 20.785], [-9.656, -3.833, 20.77], [-8.238, -11.149, 20.805], [-3.91, -8.702, 20.812], [-8.235, -6.27, 20.779], [-3.903, -3.826, 20.792], [-8.231, -1.38, 20.78], [-6.063, -9.914, 22.997], [-10.412, -7.496, 22.997], [-6.064, -5.044, 22.966], [-1.75, -2.611, 22.96], [-10.389, -12.378, 22.978], [-7.503, -12.381, 22.979], [-11.828, -9.932, 22.998], [-7.519, -7.488, 22.982], [-3.18, -5.053, 22.972], [-7.508, -2.614, 22.966], [-4.626, -2.606, 22.99], [-4.619, -12.384, 22.992], [-8.956, -9.934, 23.006], [-4.627, -7.481, 23.006], [-8.961, -5.05, 22.989], [-4.628, -9.931, 25.177], [-8.956, -7.47, 25.156], [-4.624, -5.075, 25.147], [-8.951, -2.61, 25.127], [-8.947, -12.367, 25.142], [-3.195, -2.626, 25.181], [-11.819, -12.395, 25.187], [-7.522, -9.943, 25.176], [-3.208, -7.455, 25.245], [-7.526, -5.068, 25.159], [-6.038, -12.382, 25.167], [-10.386, -9.914, 25.202], [-6.069, -7.47, 25.185], [-10.408, -5.052, 25.198], [-6.055, -2.598, 25.174]]}, "structure_relaxed_in_r2scan": {"lattice_angstrom": [[-8.638, 0.0, 0.0], [-4.319, -12.216, 0.0], [-4.415, -4.752, 44.123]], "species": ["Ge", "Ge", "Ge", "Ge", "Ge", "Ge", "Ge", "Ge", "Ge", "Ti", "Ge", "Ti", "Ti", "Ti", "Ti", "Ge", "Ge", "Ge", "Ge", "Ti", "Ti", "Ti", "Ti", "Ge", "Ge", "Ge", "Ti", "Ge", "Ge", "As", "Ti", "As", "In", "As", "As", "As", "In", "In", "In", "As", "As", "In", "In", "In", "In", "As", "As", "As", "As", "As", "As", "In", "In", "In", "In", "In", "As", "In", "As", "In", "As", "In", "As", "In", "As", "In", "As", "In", "As", "In", "As", "In", "As", "In", "As", "In", "As", "In", "As", "In", "As", "In", "As", "In", "As", "In", "As", "In", "As", "In", "As", "In", "As", "In", "As", "In", "As", "In", "As", "In", "As", "In", "As", "In", "In", "As", "In", "As", "As", "As", "In", "In", "In", "As", "In", "As", "In", "As", "As", "In", "As", "In", "As", "Ti", "In", "In", "As", "Ge", "Ge", "Ge", "As", "Ge", "Ge", "Ti", "Ti", "Ge", "Ti", "Ti", "Ge", "Ge", "Ti", "Ti", "Ti", "Ti", "Ti", "Ti", "Ge", "Ge", "Ge", "Ge", "Ge", "Ge", "Ge", "Ge", "Ge", "Ge", "Ge", "Ge", "Ge", "Ge", "Ge", "Ge", "Ge", "Ge", "Ge", "Ge", "Ti", "Ti", "Ti", "Ti", "Ti", "Ti", "Ti", "Ti", "Ti", "Ti", "Ge", "Ge", "Ge", "Ge", "Ge", "Ge", "Ge", "Ge", "Ge", "Ge", "Ge", "Ge", "Ge", "Ge", "Ge", "Ge", "Ge", "Ge", "Ge", "Ge", "Ti", "Ti", "Ti", "Ti", "Ti", "Ti", "Ti", "Ti", "Ti", "Ti", "Ge", "Ge", "Ge", "Ge", "Ge", "Ge", "Ge", "Ge", "Ge", "Ge"], "cartesian_positions_angstrom": [[-5.311, -11.411, -16.779], [-8.167, -11.275, -16.759], [-3.751, -8.692, -16.749], [-3.799, -3.898, -16.751], [-9.584, -3.974, -16.713], [-8.142, -6.395, -16.682], [-5.234, -1.495, -16.649], [-5.268, -6.457, -16.684], [-9.507, -8.879, -16.705], [-2.316, -6.385, -16.728], [-8.151, -1.445, -16.596], [-11.07, -11.272, -16.711], [-6.674, -3.941, -16.675], [-6.646, -8.868, -16.75], [-2.406, -1.502, -16.684], [-4.577, -10.062, -14.863], [-3.756, -6.23, -14.61], [-9.606, -11.226, -14.612], [-8.183, -3.966, -14.581], [-6.662, -1.651, -14.498], [-2.349, -3.901, -14.518], [-6.829, -11.268, -14.492], [-6.688, -6.375, -14.519], [-5.129, -3.932, -14.5], [-8.031, -8.861, -14.559], [-9.424, -6.665, -14.373], [-10.968, -8.826, -14.468], [-3.86, -1.637, -14.291], [-1.071, -1.468, -14.417], [-4.79, -7.786, -13.155], [-8.678, -2.746, -12.441], [-6.491, -4.256, -12.204], [-12.622, -12.072, -12.283], [-10.683, -10.262, -12.114], [-6.346, -10.66, -12.012], [-2.024, -4.4, -11.909], [-8.622, -12.118, -11.973], [-8.551, -6.172, -11.864], [-4.251, -5.88, -11.418], [-8.629, -1.428, -9.915], [-4.36, -1.441, -9.789], [-10.788, -9.124, -9.727], [-6.481, -3.012, -9.744], [-6.457, -9.187, -9.784], [-2.18, -2.925, -9.698], [-8.598, -7.64, -9.678], [-4.318, -7.636, -9.465], [-10.794, -10.688, -7.577], [-6.477, -10.699, -7.591], [-2.132, -4.533, -7.583], [-6.487, -4.54, -7.582], [-8.632, -0.002, -7.582], [-4.324, 0.004, -7.56], [-8.624, -6.097, -7.546], [-4.309, -6.021, -7.439], [-6.478, -3.054, -5.399], [-8.638, -7.635, -5.399], [-2.16, -3.054, -5.399], [-4.319, -7.635, -5.399], [-6.478, -9.162, -5.399], [-4.319, -1.527, -5.399], [-10.797, -9.162, -5.399], [-8.638, -1.527, -5.399], [-4.319, 0.0, -3.239], [-6.478, -4.581, -3.239], [0.0, 0.0, -3.239], [-2.16, -4.581, -3.239], [-4.319, -6.108, -3.239], [-6.478, -10.689, -3.239], [-8.638, -6.108, -3.239], [-10.797, -10.689, -3.239], [-6.478, -9.162, -1.08], [-4.319, -1.527, -1.08], [-10.797, -9.162, -1.08], [-8.638, -1.527, -1.08], [-2.16, -3.054, -1.08], [-4.319, -7.635, -1.08], [-6.478, -3.054, -1.08], [-8.638, -7.635, -1.08], [-4.319, -6.108, 1.08], [-6.478, -10.689, 1.08], [-8.638, -6.108, 1.08], [-10.797, -10.689, 1.08], [-8.638, 0.0, 1.08], [-2.16, -4.581, 1.08], [-4.319, 0.0, 1.08], [-6.478, -4.581, 1.08], [-2.16, -3.054, 3.239], [-4.319, -7.635, 3.239], [-6.478, -3.054, 3.239], [-8.638, -7.635, 3.239], [-10.797, -9.162, 3.239], [-8.638, -1.527, 3.239], [-6.478, -9.162, 3.239], [-4.319, -1.527, 3.239], [-8.638, 0.0, 5.399], [-2.16, -4.581, 5.399], [-4.319, 0.0, 5.399], [-6.478, -4.581, 5.399], [-8.638, -6.108, 5.399], [-10.797, -10.689, 5.399], [-4.319, -6.108, 5.399], [-6.478, -10.689, 5.399], [-6.498, -2.985, 7.502], [-2.157, -3.058, 7.555], [-4.308, -1.562, 7.474], [-6.497, -9.123, 7.561], [-4.283, -7.698, 7.495], [-8.658, -1.484, 7.618], [-8.681, -7.608, 7.593], [-10.77, -9.269, 7.642], [-8.674, -5.808, 9.545], [-4.412, -6.14, 9.584], [-6.421, -10.712, 9.681], [-4.106, -0.247, 9.74], [-6.441, -4.449, 9.684], [-8.582, -0.024, 9.899], [-10.604, -10.861, 9.779], [-2.344, -4.447, 9.895], [-3.149, -2.254, 11.62], [-4.135, -7.816, 11.62], [-10.317, -9.178, 11.85], [-8.874, -1.694, 11.998], [-2.39, -6.073, 12.105], [-7.171, -10.099, 12.119], [-6.406, -3.184, 12.053], [-8.626, -6.797, 11.982], [-5.139, -9.904, 13.935], [-3.246, -4.978, 14.175], [-7.301, -7.638, 14.106], [-7.691, -12.31, 14.134], [-6.183, -5.149, 14.075], [-1.604, -2.83, 14.052], [-4.783, -12.439, 14.246], [-8.995, -5.261, 14.205], [-6.796, -1.39, 14.235], [-4.606, -7.329, 14.153], [-4.466, -2.537, 14.273], [-10.435, -7.554, 14.279], [-11.254, -10.941, 14.201], [-8.901, -9.947, 14.33], [-8.992, -12.378, 16.377], [-4.647, -5.024, 16.389], [-8.881, -2.53, 16.344], [-8.905, -7.452, 16.352], [-4.58, -9.928, 16.429], [-7.484, -4.98, 16.284], [-10.387, -5.012, 16.369], [-6.162, -12.352, 16.385], [-6.075, -2.659, 16.374], [-7.358, -9.875, 16.359], [-3.195, -7.522, 16.391], [-6.028, -7.445, 16.422], [-3.118, -2.61, 16.423], [-10.338, -9.871, 16.44], [-11.891, -12.343, 16.493], [-8.21, -8.735, 18.564], [-3.888, -6.246, 18.587], [-8.247, -3.812, 18.572], [-3.92, -1.384, 18.593], [-12.566, -11.122, 18.649], [-9.652, -11.15, 18.601], [-5.353, -8.699, 18.622], [-9.638, -6.26, 18.579], [-5.328, -3.814, 18.607], [-1.038, -1.375, 18.595], [-6.779, -1.384, 18.62], [-6.79, -11.148, 18.63], [-11.111, -8.706, 18.64], [-6.789, -6.226, 18.605], [-2.471, -3.829, 18.621], [-6.79, -8.698, 20.81], [-2.462, -6.258, 20.784], [-6.788, -3.818, 20.783], [-2.475, -1.37, 20.796], [-11.098, -11.134, 20.8], [-5.344, -1.374, 20.802], [-5.368, -11.154, 20.827], [-9.64, -8.692, 20.806], [-5.343, -6.268, 20.801], [-9.654, -3.823, 20.792], [-8.237, -11.14, 20.818], [-3.903, -8.694, 20.828], [-8.229, -6.262, 20.801], [-3.905, -3.816, 20.805], [-8.232, -1.364, 20.787], [-6.062, -9.908, 23.015], [-10.409, -7.491, 23.008], [-6.061, -5.036, 22.981], [-1.759, -2.598, 22.984], [-10.402, -12.367, 22.998], [-7.503, -12.366, 23.0], [-11.823, -9.929, 23.017], [-7.516, -7.488, 23.008], [-3.167, -5.044, 22.998], [-7.503, -2.603, 22.98], [-4.625, -2.595, 22.996], [-4.625, -12.376, 23.004], [-8.957, -9.921, 23.017], [-4.629, -7.473, 23.021], [-8.956, -5.043, 23.004], [-4.629, -9.928, 25.204], [-8.957, -7.466, 25.184], [-4.623, -5.059, 25.17], [-8.947, -2.597, 25.147], [-8.951, -12.366, 25.165], [-3.198, -2.603, 25.212], [-11.822, -12.378, 25.21], [-7.511, -9.934, 25.21], [-3.186, -7.458, 25.246], [-7.517, -5.054, 25.187], [-6.053, -12.381, 25.193], [-10.394, -9.922, 25.229], [-6.068, -7.472, 25.218], [-10.398, -5.037, 25.226], [-6.053, -2.6, 25.191]]}}], "notes_on_the_results": {"notes": ["at electron barriers under 0.11 eV the Fermi level is inside r²SCAN's own conduction band, whose electrons may hold the barrier up", "in 2 of its 4 cells the two crystals have mixed, so the interface isn't abrupt: the barrier there is that of the mixed layer found, and not of the contact's own crystal and face, and the interface energy includes the heat of that reaction, as far as this thin cell and short search let it go", "the search could add or remove atoms at the chemical potentials given, as if from a reservoir, and the interface energy includes what that gained; had the two crystals been their only source, with pure elements left over, the same cells would give 1.31 J/m², or less if those elements reacted in turn"]}, "run_times": ["structure search with the learned potential PET-MAD, 7 runs (128 to 216 atoms): 427 to 1,034 s each on 16 vCPUs (AMD EPYC, Intel Xeon).", "r²SCAN relaxation in our DFT code, 3 runs (182 to 216 atoms): 205 to 597 s each on 60 vCPUs (AMD EPYC).", "r²SCAN single point in our DFT code (197 atoms): 407 s on 60 vCPUs (AMD EPYC).", "r²SCAN single point in our DFT code, 2 runs (182 to 216 atoms): 117 to 315 s each on 60 vCPUs (AMD EPYC).", "r²SCAN relaxation in our DFT code (128 atoms): 309 s on 16 vCPUs (Intel Xeon).", "r²SCAN single point in our DFT code (128 atoms): 104 s on 16 vCPUs (AMD EPYC)."]}